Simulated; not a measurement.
{"formula": "Al4TiO8", "space_group": "C2/m", "property": "point defect", "of": {"defect": "Ti on Al's site", "site": ["Al", "4i", 0.238, 0, 0.6323]}, "method": {"name": "DD-RSH-CAM supercell at one k-point, with the atoms held where r²SCAN left them after a search in PBEsol, and corrected for its size", "program": "Our DFT code for the hybrid's energies, with VASP 6.6.1 for the search and the defect's orbitals, our DFT code for the band gap and the permittivities, and pydefect 0.10.1 for the correction", "known_error": "This sort of defect wasn't checked systematically, but donors' levels deeper than 0.1 eV were 0.4 eV from measured ones on average, and anion vacancies' 0.2 eV. Those checks against measurement, and any on this hybrid's levels in the notes, took its energies from VASP, and weren't repeated with our DFT code's, which are used here."}, "notes": ["Charges from +1 to −1 were calculated, in a supercell of 104 atoms whose images lie 11.0 Å apart. There, at one mean-value k-point, away from Γ, VASP relaxed eleven defect structures with PBEsol, and then, with r²SCAN, the best at each charge that the defect held. A relaxation stops, often at its first step in the second functional, once it is predicted to gain under 4 meV more in the first or 8 meV in the second, and that gain is counted. One that runs out of steps may have up to 50 meV left. The size correction (after Kumagai and Oba) uses a static permittivity of 8 to 43 by axis. Of two sites it is on the one that is lowest at a charge of +1, by 0.57 eV in PBEsol. Its other charges were started only there, and on another site its levels may differ.", "Only the nearest neighbours are listed, so longer bonds may be left out.", "The remaining notes are on the crystal's structure and ground state.", "The gap in r²SCAN is typically 20 to 30% too narrow, by our tests."], "caution": "Some of these results are doubtful; see the notes after them.", "structure": {"cell": {"a": 11.724, "b": 2.935, "c": 9.248, "beta": 123.82}, "sites": [["Al", "4i", 0.238, 0, 0.6323], ["Al", "4i", 0.4631, 0, 0.2892], ["Ti", "2a", 0, 0, 0], ["O", "4i", 0.1047, 0, 0.6846], ["O", "4i", 0.1702, 0, 0.2259], ["O", "4i", 0.3564, 0, 0.5435], ["O", "4i", 0.439, 0, 0.0834]], "relaxed_in": "r²SCAN", "starting_structure": "a calculated one, made by putting other elements into a structure from the Materials Project or the Crystallography Open Database and relaxing it with the learned potential PET-OMat"}, "values": {"host_band_gap_eV": 6.19, "stable_charges": [1, 0], "further_charges_may_be_stable": true, "transition_levels": [{"charges": "+1/0", "above_valence_band_eV": 4.65, "below_conduction_band_eV": 1.53}]}, "ground_state": {"method": "r²SCAN", "program": "our DFT code", "energy_above_hull_meV_per_atom": 21, "magnetic_order": "none"}, "notes_on_the_results": {"notes": ["VASP then ran DD-RSH-CAM on three of the defect's structures and on the perfect cell, with the atoms held. Those are the states that were stable in r²SCAN or might become so, with any other spin that lay lowest in PBEsol but that neither of the two could hold, and the hybrid hasn't tested any other charge. The valence-band top is the perfect cell's highest level, moved by r²SCAN's step from its k-point to the true top, and the gap of 6.2 eV is DD-RSH-CAM's by our DFT code. DD-RSH-CAM's share of exact exchange falls from 100% at short range to 29% at long range, which is the inverse of the crystal's electronic permittivity, and is half way between at 0.3 Å. Where a band edge is made of d levels whose shell isn't full, DD-RSH-CAM's gap can be far too wide: by 1 to 3 eV in the monoxides from MnO to NiO (Liu et al., 2020, J. Phys.: Condens. Matter 32, 015502). In our tests it is 0.7 eV too wide in TiO₂, whose shell is empty, and in LiCoO₂, whose cobalt has no moment, it is 6.5 eV where HSE06 gives 4.2. Our DFT code then ran each of VASP's DD-RSH-CAM supercells again, with its own PAW files, starting from VASP's spins, and sought no other spin. The hybrid's energies and forces, the potentials for its size corrections and the perfect cell's levels are all our DFT code's. VASP's runs give only the shapes and heights of the defect's orbitals, which decide whether a state counts, and the atoms' shares of the spin.", "As the Fermi level rises through the gap, the defect's charge goes from +1 to 0. (+1/0) lies 4.65 eV above the valence-band top and 1.53 eV below the conduction-band bottom. No negative state was found to be stable in the gap (but no starting structure put a second electron into the first one's distortion).", "Counting from the valence-band top, the study from r²SCAN's energies, in HSE06's gap of 4.2 eV, has (+1/0) at 3.25 eV. That puts (+1/0) 0.92 eV below HSE06's conduction-band bottom. That study's energy at a charge of 0 isn't plain r²SCAN's, whose self-interaction tends to spread a carrier. The trapped electron's energy is taken from its orbital, as calculated in the same structure without that carrier. That study's figures are by VASP.", "At a charge of +1, it has 6 O at 1.82 to 2.14 Å, where Al had 6 O at 1.86 to 2.00 Å. At a charge of 0, with one unpaired electron and 87% of the atoms' spin on one Ti, it has 6 O at 1.82 to 2.15 Å, where Al had 6 O at 1.86 to 2.00 Å.", "At a charge of 0, DD-RSH-CAM leaves a force of 1.3 eV/Å, net of any in the perfect cell, on an atom, so that state might gain up to some tenths of an eV by relaxing. With self-interaction taken out, the study in r²SCAN traps an electron 0.92 eV from the conduction-band bottom, at a charge of 0. Methods can differ by half an eV or more on such a carrier, even on one structure.", "Where Ti has a partly filled d or f shell, its levels are less sure, since its structures and spins come from semilocal functionals, and a hybrid too can misplace such a shell. At a charge of −1 the extra electrons spread widely from each of the search's usual starting structures that settled in PBEsol, whose conduction band lies too low. So four distorted starting structures were relaxed again at a k-point where that band lies 0.31 eV higher. None gave a settled structure with those electrons localised in the gap. A DX centre isn't ruled out."]}, "run_times": {"this_property": ["Our DFT code, r²SCAN DFPT permittivity and Born charges with their ground state (13 atoms, 108 k-points, further k-points of its own for the field's response): 21 s on 4 vCPUs (Intel Xeon 6975P-C).", "Our DFT code, RPA@r²SCAN dielectric matrix at one q-point with its ground state (13 atoms, 5 k-points, 1,186 empty bands, 150 eV screening cutoff): 17 s on 16 vCPUs (AMD EPYC).", "Our DFT code, DD-RSH-CAM single point (13 atoms, 108 k-points): 50 s on 16 vCPUs (AMD EPYC).", "Our DFT code, DD-RSH-CAM's screened stand-in single point with band energies (13 atoms, 108 k-points, bands at 3 k-points): 68 s on 16 vCPUs (AMD EPYC).", "Our DFT code, r²SCAN single point (13 atoms, 80 k-points): 6 s on 4 vCPUs (Intel Xeon 6975P-C).", "Our DFT code, HSE06 single point with band energies (13 atoms, 108 k-points, bands at 3 k-points): 63 s on 16 vCPUs (AMD EPYC).", "Our DFT code, r²SCAN single point with band energies (13 atoms, 144 k-points, bands at 4 k-points): 9 s on 4 vCPUs (AMD EPYC).", "Our DFT code, r²SCAN DFPT Γ-point phonons, permittivity and Born charges with their ground state (13 atoms, 108 k-points, further k-points of its own for the field's response): 40 s on 4 vCPUs (Intel Xeon 6975P-C).", "pydefect, finite-size charge corrections, 15 runs: 2 to 5 s each on 4 vCPUs, summing to 47 s.", "pydefect, finite-size charge corrections: 3 s on 16 vCPUs (AMD EPYC).", "Our DFT code, DD-RSH-CAM single point of a supercell, 4 runs (104 atoms, 1 k-point): from 3.7 min to 18 min (spin-polarised) on 4 vCPUs (Intel Xeon), summing to 37 min.", "Its runs, timed or not, include those on the perfect crystal, and the semilocal search for the defect's structures."]}}